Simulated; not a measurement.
{"formula": "BaSb2S4", "space_group": "Cc", "property": "Mössbauer parameters", "of": {"nucleus": "121Sb"}, "method": {"name": "r²SCAN+rVV10", "program": "dft", "known_error": "In our tests its isomer shifts missed 16 measured ones by 0.5 mm/s on average, and its quadrupole couplings missed 83 measured ones of various elements, three of them Sb's, by 10% in the median."}, "notes": ["The parameters are for atoms at rest. Velocities are for the γ ray of 37.13 keV. The coupling is eQVzz, for the ground level's tabulated quadrupole moment Q of −543 mb (Stone, IAEA, INDC(NDS)-0833, 2021). A site's number counts its element's sites in the structure's order.", "The isomer shift is against InSb, from the density at the nucleus by a straight line that is fitted to the measured shifts of 16 sites. In our tests that line put InSb itself at +0.47 mm/s, and not at zero. How well it ranks similar crystals hasn't been tested.", "Spin–orbit coupling is left out, which can move the gradients at and beside Sb. In our tests it moved some heavy elements' by next to nothing, and Bi's in Bi₂Se₃ by over half.", "The remaining notes are on the crystal's structure and ground state.", "The gap in r²SCAN+rVV10 is typically 20 to 30% too narrow, by our tests."], "values": {"sites": {"Sb1": {"isomer_shift_mm_per_s": -6.39, "quadrupole_coupling_mm_per_s": 8.97, "Vzz_1e21_V_per_m2": -20.5, "asymmetry": 0.34, "Vzz_axis": "at 30° to its shortest bond (to S)"}, "Sb2": {"isomer_shift_mm_per_s": -5.35, "quadrupole_coupling_mm_per_s": 9.44, "Vzz_1e21_V_per_m2": -21.5, "asymmetry": 0.49, "Vzz_axis": "at 47° to its shortest bond (to S)"}}, "mean_isomer_shift_mm_per_s": -5.87}, "structure": {"cell": {"a": 9.007, "b": 12.47, "c": 8.153, "beta": 122.48}, "sites": [["Ba", "4a", 0, 0.1253, 0], ["Sb", "4a", 0.0204, 0.4934, 0.2437], ["Sb", "4a", 0.3391, 0.2467, 0.8575], ["S", "4a", 0.1185, 0.2621, 0.3787], ["S", "4a", 0.2601, 0.0521, 0.7806], ["S", "4a", 0.2643, 0.4701, 0.0748], ["S", "4a", 0.4181, 0.1923, 0.1965]], "relaxed_in": "r²SCAN+rVV10", "starting_structure": "a calculated one from the Alexandria database"}, "ground_state": {"method": "r²SCAN+rVV10", "program": "dft", "energy_above_hull_meV_per_atom": 88, "magnetic_order": "none"}, "notes_on_the_results": {"notes": ["By Löwdin's projections, Sb1's valence shell holds 1.86 s and 2.34 p electrons, of which the p orbital along the axis of Vzz holds 0.88 electrons, and the two across it 0.73 each on average; Sb2's valence shell holds 1.82 s and 2.39 p electrons, of which the p orbital along the axis of Vzz holds 0.94 electrons, and the two across it 0.72 each on average. These counts move charge from anions to cations, so they compare only between sites with like neighbours, and to about 0.03 electron. In our tests such counts followed large changes of a gradient, but not always those of about 10%. In a few test crystals an s electron was worth about −19 mm/s of shift, and a p electron +1.", "The remaining notes are on the crystal's structure and ground state.", "The crystal lies 88 meV per atom above another structure of this formula, a measured one (COD 1536099) in space group P2_1/c."]}, "run_times": {"this_property": ["r²SCAN+rVV10 single point with electric field gradients (14 atoms, 96 k-points): 15 s on 16 vCPUs (AMD EPYC).", "r²SCAN+rVV10 single point (14 atoms, 96 k-points): 19 s on 16 vCPUs (AMD EPYC).", "Together these used 9.1 vCPU-minutes."]}}